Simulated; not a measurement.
{"formula": "Pt5Au", "space_group": "P4/mmm", "property": "plasma frequency and Fermi velocity", "method": {"name": "r²SCAN", "program": "The DFT code and BoltzTraP2 26.3.1", "known_error": "In our tests on 28 metals, its plasma frequencies missed the measured ones by 13% in the median and were mostly too high, most of all in the magnets Fe and FeSn, at 1.7 and 2.6 times the measured."}, "notes": ["BoltzTraP2 interpolated the bands from 3456 irreducible k-points. The sums over the Fermi surface are at 300 K, without spin–orbit coupling. The plasma frequency is Drude's, unscreened. All electrons are taken to have one mean free path λ, which isn't calculated. Correlations that make electrons heavier are left out.", "These are the figures of the magnetic order that is given, and can change much with that order."], "caution": "The crystal's structure or ground state is in some doubt; see the notes after the results.", "values": {"plasma_frequency_eV": 6.46, "rms_fermi_velocity_1e5_m_per_s": 4.52, "resistivity_times_mean_free_path_1e-16_ohm_m2": 6.46, "lowest_plasma_frequency_eV": 5.74, "highest_plasma_frequency_eV": 6.79, "resistivity_times_mean_free_path_along_best_axis_1e-16_ohm_m2": 5.69, "resistivity_times_mean_free_path_along_worst_axis_1e-16_ohm_m2": 8.88, "spin_polarisation_of_current_percent": 5}, "structure": {"cell": {"a": 2.802, "c": 11.965}, "sites": [["Pt", "1a", 0, 0, 0], ["Pt", "2g", 0, 0, 0.3255], ["Pt", "2h", 0.5, 0.5, 0.1625], ["Au", "1d", 0.5, 0.5, 0.5]], "relaxed_in": "r²SCAN", "starting_structure": "a calculated one from the Alexandria database"}, "ground_state": {"method": "r²SCAN", "program": "dft", "energy_above_hull_meV_per_atom": 26, "magnetic_order": "ferromagnetic", "kind_of_order_is_decided_in_this_method": false}, "notes_on_the_results": {"notes": ["The plasma frequency is 6.79 eV in the ab plane and 5.74 along c, with a root mean square of 6.46.", "The resistivity times λ is 5.69 × 10⁻¹⁶ Ω m² in the ab plane and 8.88 along c, with a harmonic mean of 6.46.", "The mean plasma frequency is 4.69 eV for the majority spin and 4.44 eV for the minority spin, which add in squares. In these sums the two spins have 0.53 and 0.69 states per eV and atom, with root-mean-square velocities of 4.97 and 4.14 × 10⁵ m/s. With one relaxation time, the current's spin polarisation is 5%, in favour of the majority spin.", "The remaining notes are on the crystal's structure and ground state.", "The magnetic order is undecided, since the lowest states are too close to rank with confidence. DFT often gives a metal weak moments that the real one lacks, so this one's may not be real.", "The ground state leaves out spin–orbit coupling, which is strong on Pt, and can change or remove the moments, and with them the order and any gap."]}, "run_times": {"this_property": ["r²SCAN single point with band energies, 16 runs (6 atoms, 972 k-points, spin-polarised): from 12 s (bands at 98 k-points) to 28 s (bands at 576 k-points) on 16 vCPUs (AMD EPYC), summing to 5.1 min.", "BoltzTraP2, band interpolation and Boltzmann transport, 4 runs (6 atoms): from 38 s (28 bands, 98 irreducible k-points) to 53 s (30 bands, 1,356 irreducible k-points) on 4 vCPUs (AMD EPYC), summing to 2.9 min.", "BoltzTraP2, band interpolation and Boltzmann transport (6 atoms, 29 bands, 3,456 irreducible k-points): 95 s on 32 vCPUs (Intel Xeon).", "Together these used 2.4 vCPU-hours."]}}